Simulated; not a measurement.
{"formula": "Fe2Ni3", "space_group": "C2/m", "property": "magnetic ground state among collinear orders", "method": {"name": "r²SCAN", "program": "dft", "known_error": "On metals of V to Ni other than oxides and halides in our tests, it told rightly whether a magnet has a net moment or is an antiferromagnet in 82 of 96, made strong magnets' net moments 14% too large on average, and gave moments to 13 of 22 that have no magnetic order. Its competing phases and elements may have used one too. Put on one zero, their energies agreed within 0.13 meV per atom in nine of ten, but about one magnetic run in fifty ended in another state."}, "notes": ["The moments are spins alone, and a site's is that within a sphere whose radius is about 0.4 of its atom's shortest bond.", "A label such as Ni1 counts that element's sites, in the structure's order.", "Moments that are too large can reverse the polarisation's sign, as they do in iron.", "r²SCAN puts the magnetic metals Cr, Fe and Co too low in energy beside many of their compounds, so one that has been made can seem unstable, most of all where that element is among its competing phases.", "In our tests r²SCAN made most magnetic metals' net moments too large, a few by over half. A weak moment can be several times too large, and even a large one may not be real."], "caution": "Some of these results are doubtful; see the notes after them.", "structure": {"cell": {"a": 7.859, "b": 3.513, "c": 5.565, "beta": 133.83}, "sites": [["Fe", "4i", 0.4081, 0, 0.2034], ["Ni", "2a", 0, 0, 0], ["Ni", "4i", 0.1996, 0, 0.6023]], "relaxed_in": "r²SCAN", "starting_structure": "a calculated one from the Alexandria database"}, "values": {"magnetic_order": "ferromagnetic", "kind_of_order_is_decided_in_this_method": true, "net_moment_μB_per_formula_unit": 7.96, "magnetisation_T": 1.67, "site_moments_μB": {"Fe": 3.03, "Ni1": 0.8, "Ni2": 0.76}, "spin_polarisation_at_fermi_level_percent": -59, "list_of_orders": [{"order": "parallel spins", "energy_meV_per_magnetic_atom": 0}, {"order": "spins opposed in all of the Fe–Fe pairs at 2.52 Å, none at 2.57 Å and none at 3.42 Å", "energy_meV_per_magnetic_atom": 92}, {"order": "spins opposed in none of the Fe–Fe pairs at 2.52 Å, all at 2.57 Å and all at 3.42 Å", "energy_meV_per_magnetic_atom": 96}, {"order": "spins opposed in none of the Fe–Fe pairs at 2.52 Å, none at 2.57 Å and all at 3.42 Å", "energy_meV_per_magnetic_atom": 98}]}, "measured": ["Measured on Fe0.4Ni0.6 (alloy, Fm-3m): saturation moment per atom 1.45 μB.", "Measured on Fe0.4Ni0.6 (alloy, Fm-3m): saturation moment per atom 1.5 μB (magnetisation)."], "ground_state": {"method": "r²SCAN", "program": "dft", "energy_above_hull_meV_per_atom": 41}, "notes_on_the_results": {"notes": ["By their coarse meshes of k-points, the list's energies can be several meV off.", "The polarisation is averaged over about 0.1 eV, and is negative since it favours the minority spin.", "This is the lowest state found from 15 collinear starts. The list's distances and energies, per Fe or Ni atom, are from rougher runs with fewer k-points, on the structure relaxed from parallel spins. With the two compared states relaxed and with the full k-points, the best other state lies 88 meV per Fe or Ni atom higher. The list leaves out further states, from +115 up."]}}